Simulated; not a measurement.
{"formula": "Sr8Ag2Zn", "space_group": "C2/m", "property": "orbital make-up of the electronic states", "method": {"name": "r²SCAN, with Löwdin's projections of the states", "program": "our DFT code", "known_error": "In our tests on 61 crystals, our DFT code and VASP agreed within 0.05 eV on a centre and 1 point on a share nine times in ten, but another choice of orbitals often changes a share by 10 to 60% of itself, and typically moves a centre by 0.1 eV, or by 0.3 for an early metal's d and 0.7 for a metal's p."}, "notes": ["Our DFT code projects the states on free atoms' orbitals, made orthogonal by Löwdin's method, and our own script averages over energy, so counts and shares are approximate.", "The remaining notes are on the crystal's structure and ground state.", "r²SCAN can give a metal moments that are too large, or that the real one lacks, and can choose the wrong order."], "caution": "Some of these results are doubtful; see the notes after them.", "structure": {"cell": {"a": 20.907, "b": 5.587, "c": 7.874, "beta": 104.91}, "sites": [["Sr", "4i", 0.0904, 0, 0.4375], ["Sr", "4i", 0.1668, 0, 0.9726], ["Sr", "4i", 0.2896, 0, 0.6706], ["Sr", "4i", 0.4622, 0, 0.1982], ["Ag", "4i", 0.3111, 0, 0.2763], ["Zn", "2a", 0, 0, 0]], "relaxed_in": "r²SCAN", "starting_structure": "a calculated one from the Alexandria database"}, "values": {"filled_shells": null, "shares_at_the_fermi_level_percent": null}, "ground_state": {"method": "r²SCAN", "program": "our DFT code", "energy_above_hull_meV_per_atom": 64, "magnetic_order": "antiferromagnetic"}, "notes_on_the_results": {"notes": ["A run for this analysis departs from the ground state's: a moment differs by 0.22 μB. So one of the two isn't converged, or they are in different states. For that reason its figures, which follow, don't count as the crystal's values. Filled states per atom, of the shells that this analysis covers, with their centre, and in brackets their mean energies around the 10% and the 90% mark: Ag 4d, 9.9 electrons at −4.79 eV (−4.83 to −4.74); Zn 3d, 10.0 electrons at −7.12 eV (−7.17 to −7.09). Energies are from the Fermi level, and states are counted down to −12 eV, or −17 for Zn 3d. A shell may have gaps between its marks, and a little weight in a distant band can pull either one far out.", "A run for this analysis departs from the ground state's: a moment differs by 0.22 μB. So one of the two isn't converged, or they are in different states. For that reason its figures, which follow, don't count as the crystal's values. States at the Fermi level, per eV and per atom of each element: Sr 4d 0.781, Ag 4d 0.022 and Zn 3d 0.004. So the states there are 76% Sr 4d, 1% Ag 4d and 23% in other orbitals. The d shell of Sr is wide enough to take in part of its neighbours' states, so its share can be too high. All the states, of both spins, per eV and atom: 0.744 at the Fermi level. Below it they average 0.948 over 0.3 eV and 0.605 over 1.5 eV, and above it 1.234 and 1.009. Averaged over about 0.1 eV, the curve that gives those means has 1.167 at its own Fermi level, so the figures at the Fermi level depend much on how the states are smeared and sampled. Within 1.5 eV of the Fermi level, and averaged over about 0.1 eV, that density is highest (1.26) at +0.10 eV, and stays above half of that from −0.42 to +0.72 eV. It is lowest (0.37) at −1.30 eV."]}, "run_times": {"this_property": ["Our DFT code, r²SCAN single point with density of states, 8 runs (22 atoms, 432-point k-mesh for the density of states, spin-polarised): from 12 min (105 k-points) to 27 min (210 k-points) on 16 vCPUs (AMD EPYC), summing to 2.5 h.", "Of these, the runs added for the analysis of the shells (methods run: r²SCAN) used 20 vCPU-hours.", "Of these, the runs added for the analysis of the Fermi level (methods run: r²SCAN) used 21 vCPU-hours.", "A calculation may also rest on runs that weren't added for it."]}}